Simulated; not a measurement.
{"formula": "Ba4Au3Ge20", "space_group": "Pm-3n", "property": "the elastic constants, and the bulk, shear and Young's moduli, in a hybrid", "method": {"name": "small strains in a hybrid, starting from the crystal as relaxed in HSEsol", "program": "dft", "run_in": "HSEsol", "as_run": ["The DFT code strained the relaxed crystal in HSEsol. Its stresses are corrected for a coarse k-mesh by runs of r²SCAN. r²SCAN has next to no gap there, so that correction is rough. In our tests of HSE06 on six metals, a third fewer k-points along each axis of the coarse mesh moved the bulk modulus by up to 1% and the shear modulus by up to 17%."], "by_quantity": ["elastic constant C₁₁, elastic constant C₁₂, elastic constant C₁₃, elastic constant C₃₃, elastic constant C₄₄, elastic constant C₆₆, isotropic Poisson's ratio, isotropic shear modulus, isotropic Young's modulus: HSEsol; perhaps far from converged in the k-mesh"], "in_general": "The crystal is strained slightly along each independent direction, in the hybrid that relaxed it and its own magnetic order. Each cell's atoms are relaxed on a coarse k-mesh, and r²SCAN's change of stress on a fine one corrects for that, except in a magnetic or correlated insulator, or where a strain nearly closes r²SCAN's gap. The moduli are Hill's means at 0 K. The DFT code relaxes the crystal and each strained cell's atoms, and gives the stresses. Our own scripts combine them and fit the constants.", "caveats": ["A hybrid's shear constants of a metal may be far from converged on this k-mesh, and any instability may be the mesh's. In one test in PBE0, C₁₁ − C₁₂ ran from −29 to +86 GPa over five meshes.", "Those differ slightly, which adds to the error of any difference between the runs, and can by itself fail a check."]}, "caution": "Some of these results are doubtful; see the notes after them.", "values": {"bulk_modulus_in_GPa": 72, "shear_modulus_in_GPa": 31, "Young's_modulus_in_GPa": 81}, "structure": {"cell": {"a": 10.734}, "sites": [["Ba", "2a", 0, 0, 0], ["Ba", "6c", 0.25, 0, 0.5], ["Au", "6d", 0.25, 0.5, 0], ["Ge", "16i", 0.1833, 0.1833, 0.1833], ["Ge", "24k", 0, 0.1171, 0.3081]], "relaxed_in": "HSEsol", "starting_structure": "a calculated one from the Materials Project"}, "notes_on_the_results": {"notes": ["The DFT code strained the relaxed crystal in HSEsol. Its stresses are corrected for a coarse k-mesh by runs of r²SCAN. r²SCAN has next to no gap there, so that correction is rough. In our tests of HSE06 on six metals, a third fewer k-points along each axis of the coarse mesh moved the bulk modulus by up to 1% and the shear modulus by up to 17%.", "Elastic constants in GPa (atoms relaxed under strains of about 2%): C₁₁ = 105, C₁₂ = 55.1, C₄₄ = 35.9.", "A polycrystal, by Hill's mean: bulk modulus 71.7 GPa, shear modulus 31.0 GPa, Young's modulus 81.3 GPa, Poisson's ratio 0.31.", "A strain moves atoms by up to 0.10 Å, so a constant may depend on the strain's size.", "Held at HSEsol's lattice and not its own, and with its atoms relaxed, r²SCAN gives a bulk modulus of 75.6 GPa and a shear modulus of 32.2 GPa."]}, "run_times": {"this_calculation": ["r²SCAN relaxation in a fixed cell for the elastic constants, 3 runs (54 atoms, 6×6×6 k-mesh): from 3.6 min (3 steps) to 44 min (7 steps) on 16 vCPUs (AMD EPYC), summing to 90 min.", "HSEsol relaxation in a fixed cell for the elastic constants, 2 runs (54 atoms, 4 k-points, 6 steps): 15 to 17 min each on 32 vCPUs (AMD EPYC).", "r²SCAN single point for the elastic constants, 2 runs (54 atoms, 4 k-points): 25 s each on 4 vCPUs (AMD EPYC).", "r²SCAN single point for the elastic constants, 2 runs (54 atoms, 6×6×6 k-mesh): 8.6 to 12 min each on 16 vCPUs (Intel Xeon).", "Together these used 47 vCPU-hours."]}}